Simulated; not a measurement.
{"fragment": "AlH2I", "formula": "AlH2I", "face": "NiAl(110)", "about": "Part of a network of reactions for the thermal atomic layer deposition of NiAl on itself. The slab was cut from the crystal at rev-vdW-DF2's lattice (a = 2.881 Å), and is 6.2 Å thick, with its lowest 50% of atoms held and Al and Ni outermost. In rev-vdW-DF2 it had the lowest surface energy of 8 endings of 5 low-index faces that aren't polar, each in its smallest cell, at chemical potentials midway between those of the film's equilibria with its two neighbouring solids. In rev-vdW-DF2's tests of this slab with Cl, CO and an adatom, a finer k-mesh than the energies' moved an energy of adsorption by up to 0.02 eV (1.2%), a wider cell (where the site was the same) by 0.01 eV (1.1%), and more held layers by 0.04 eV (2.9%), where the percentages are of those energies' mean size.", "method": "Plane-wave PAW DFT. rev-vdW-DF2 made the structures and vibrations, from starts that learned potentials proposed, and r²SCAN+rVV10, optB88-vdW and RPBE are single points on those structures. optB88-vdW is close kin to rev-vdW-DF2, so their agreement shows little, and RPBE has no dispersion, so it binds large fragments too weakly. A star marks what is adsorbed. Each fragment is alone in its cell on a clean face, where a film that grows is crowded and rough. Energies are electronic, with no zero-point energy unless they say so. The slab is Al32Ni32, with its lowest 32 atoms held, in a cell of 0.94 nm² by 22.5 Å, with a dipole correction. Its k-mesh is 2×2 shifted for structures and 3×3 for energies, which are extrapolated from a Gaussian smearing of 0.2 eV. Each energy had a search for lower electronic states. rev-vdW-DF2's also tested for a magnet, and the other methods have spin only where it found one. Free molecules and solids were relaxed in rev-vdW-DF2 too, in cells and meshes of their own, and each method has one cutoff for them and the slab. Atoms count as bonded within 1.22 times the sum of their covalent radii plus 0.1 Å, and hollows of different stacking aren't told apart. Wavenumbers are with the slab held still, so by the reduced mass the stretch of a bond to one of its atoms is too low, by up to about half where that atom is much the lighter.", "search": "The learned potential PET-MAD relaxed 40 starts, which were made by docking it at random sites. It then tried 16 changes to the lowest. Another learned potential relaxed 96 more starts. DFT relaxed 5 of the proposed structures.", "known_errors": ["Against 9 binding energies of H, O and small molecules on Ru, Rh and Ir, derived from measurements, the mean absolute error was 0.33 eV (29% of the mean size) in rev-vdW-DF2, 0.49 (43%) in r²SCAN+rVV10, 0.33 (29%) in optB88-vdW and 0.29 (25%) in RPBE. In rev-vdW-DF2, all of them were too strong. RPBE's error is mostly that of NH₃ and two alkanes, which it binds too weakly or not at all. In rev-vdW-DF2, 7 differences between them of over 0.2 eV (0.61 on average) were 25% off, and 100% had the right sign. So rev-vdW-DF2 missed our pass mark (0.2 eV and 25%, with differences under 50% off and 85% right in sign). Trends between faces are barely tested. No measured case had a halogen, a precursor or a large ligand, or was on Mo or a compound.", "In all 26 whole reactions that were checked against tabulated enthalpies (of metal halides, carbonyls and RuO₄), all four methods put the way from the gaseous precursor to the film too far uphill, by a mean 1.6 to 1.9 eV a molecule (47% to 57% of the mean size). Their spread doesn't show this error, and how it's shared among the steps is unknown.", "A random 75 early fragments were searched again, about three times as hard and from another seed. In rev-vdW-DF2 that found a state over 0.1 eV lower (3% of a mean formation energy) in 6 of them, by at most 0.8 eV. The larger ones among them had had about 50 to 65 starts on PET-MAD, where later ones have 112."], "first_starts_that_became_something_else_on_PET-MAD": {"AlH2* + I*": 8, "AlHI* + H*": 6, "AlH* + H* + I*": 2, "AlI* + 2 H*": 2}, "adsorption_energy_eV": {"reaction": "AlH2I(g) → AlH2I*", "rev-vdW-DF2": -2.09, "r²SCAN+rVV10": -2.48, "optB88-vdW": -2.0, "RPBE": -1.47, "range": "1.01 eV, 50% of their mean size (0.48 eV without RPBE)", "signs": "agree"}, "formation_energy_eV": {"reaction": "Al(solid) + HI(g) + 0.5 H2(g) → AlH2I*", "rev-vdW-DF2": -2.14, "r²SCAN+rVV10": -2.47, "optB88-vdW": -2.25, "RPBE": -1.59, "range": "0.88 eV, 42% of their mean size (0.33 eV without RPBE)", "signs": "agree"}, "desorption": {"about": "Whole, by detailed balance with an ideal gas, assuming that every collision sticks with no barrier, on 15 sites a nm². It may react sooner. The adsorbate's atoms vibrate harmonically on a rigid slab, with imaginary modes and those under 50 cm⁻¹ raised to that, which understates the entropy of what is loosely bound.", "°C": [200, 300, 400], "rev-vdW-DF2_zero_point_change_on_adsorbing_eV": 0.06, "free_energy_of_adsorption_at_10_Pa_eV": {"rev-vdW-DF2": [-0.74, -0.47, -0.21], "r²SCAN+rVV10": [-1.13, -0.87, -0.6], "optB88-vdW": [-0.66, -0.39, -0.12], "RPBE": [-0.12, 0.15, 0.41]}, "log10_rate_constant_per_s": {"rev-vdW-DF2": [-4.1, -0.4, 2.2], "r²SCAN+rVV10": [-8.3, -3.8, -0.8], "optB88-vdW": [-3.2, 0.4, 2.8], "RPBE": [2.5, 5.1, 6.8], "range": [10.8, 8.9, 7.6], "range_without_RPBE": [5.1, 4.2, 3.6]}}, "in_rev-vdW-DF2": {"bonded": "Al to 2 Al and 2 Ni; H to 1 Ni; H to 1 Al", "bonds_to_the_slab_Å": {"Al1–Ni(s)": [2.4, 2.45], "Al1–Al(s)": [2.63, 2.94], "H2–Ni(s)": [1.56], "H3–Al(s)": [1.78]}, "own_bonds_Å": {"Al1–H2": 1.85, "Al1–H3": 1.74, "Al1–I4": 2.49}, "bader_charge_e": -0.06, "bader_charges_e": {"Al1": 1.91, "H2": -0.46, "H3": -0.82, "I4": -0.69}, "work_function_eV": {"clean": 4.89, "with_it": 5.17}, "d_band_centre_of_the_bonded_atoms_when_clean_eV": -1.53, "largest_move_of_a_slab_atom_Å": 0.15, "wavenumbers_cm-1": "21 22 95 171 208 340 417 593 901 1152 1281 1587", "poses_and_their_eV_above_it_on_the_structures_mesh": [["Al to 2 Al and 2 Ni; H to 1 Ni; H to 1 Al", 0.0], ["Al to 2 Al and 2 Ni; H to 1 Ni; I to 1 Al", 0.02], ["Al to 2 Al and 2 Ni; H to 1 Ni (×2)", 0.05], ["Al to 2 Al and 2 Ni; H to 1 Al; I to 2 Al and 2 Ni", 0.11]], "structure_Å": "Al1 0.00 0.00 1.80; H2 0.95 1.56 1.48; H3 1.47 -0.93 1.84; I4 -0.92 0.22 4.11; Al(s) 1.66 -1.07 0.07; Al(s) -1.83 1.39 -0.04; Ni(s) -0.95 -0.94 -0.19; Ni(s) 0.71 1.43 -0.05"}, "run_times": ["a search for a fragment's poses with the learned potential PET-MAD (68 atoms): 166 s on 16 vCPUs (AMD EPYC).", "relaxations with a learned potential, and not DFT (68 atoms): 14 s on one shared H100.", "rev-vdW-DF2 relaxation of a slab, 6 runs (64 to 68 atoms): 23 to 53 s each on 16 vCPUs (AMD EPYC).", "rev-vdW-DF2 single point on a slab, with a search for lower electronic states, 4 runs (64 to 68 atoms): 11 to 190 s each on 16 vCPUs (AMD EPYC).", "r²SCAN+rVV10 single point on a slab, with a search for lower electronic states, 2 runs (64 to 68 atoms): 71 to 115 s each on 16 vCPUs (AMD EPYC).", "optB88-vdW single point on a slab, with a search for lower electronic states, 2 runs (64 to 68 atoms): 18 to 37 s each on 16 vCPUs (AMD EPYC).", "RPBE single point on a slab, with a search for lower electronic states, 2 runs (64 to 68 atoms): 17 to 32 s each on 16 vCPUs (AMD EPYC).", "rev-vdW-DF2 force constants of an adsorbate by finite differences in the DFT code (68 atoms): 296 s on 16 vCPUs (AMD EPYC)."]}